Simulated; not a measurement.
{"formula": "Na2MnSiO4(CO3)", "space_group": "P2_1/m", "property": "relaxed structure and formation energy", "method": {"name": "r²SCAN+U (U = 1.7 eV on Mn)", "program": "dft", "known_error": "On oxides and halides with a U in our tests, it missed measured formation enthalpies by 0.03 eV per atom and volumes by 1% on average. Its competing phases and elements may have used any of our builds. Put on one zero, their energies agreed within 0.13 meV per atom in nine of ten, but about one magnetic run in fifty ended in another state."}, "notes": ["A learned potential took the relaxation's first steps, and DFT finished it. No distortion of lower symmetry was looked for, except any that an order of spins or orbitals brings, so the crystal may be unstable against one.", "The hull is built from a list of measured and predicted phases of these elements, in the same method. Most of those were relaxed by a learned potential and then loosely by DFT, which in a few left the potential's cell as it was.", "The energies of the metals with a U, and of O₂, F₂ and Cl₂, each have a shift that is fitted to measured formation enthalpies.", "A label such as O1 counts that element's sites, in the structure's order.", "Its gap is called direct or indirect in the zone of the magnetic cell, which is twice as large as the crystal's primitive cell and folds its bands.", "In our tests on oxides, the gap in r²SCAN with a U missed measured ones by 0.5 eV on average, and was about as often too wide as too narrow.", "r²SCAN+U can choose the wrong magnetic order, or give one to a crystal that really has none."], "structure": {"cell": {"a": 5.12, "b": 6.363, "c": 8.881, "beta": 92.05}, "sites": [["Na", "4f", 0.2411, 0.0146, 0.2593], ["Mn", "2e", 0.2071, 0.25, 0.8475], ["Si", "2e", 0.7146, 0.25, 0.071], ["C", "2e", 0.2799, 0.25, 0.5809], ["O", "2e", 0.0503, 0.25, 0.6394], ["O", "2e", 0.3199, 0.25, 0.4449], ["O", "2e", 0.3971, 0.25, 0.0325], ["O", "2e", 0.4663, 0.25, 0.6863], ["O", "2e", 0.8665, 0.25, 0.9135], ["O", "4f", 0.2074, 0.5454, 0.8281]], "relaxed_in": "r²SCAN+U (U = 1.7 eV on Mn)", "before_relaxation": {"source": "a calculated one from the Materials Project", "space_group": "P2_1/m", "cell": {"a": 5.225, "b": 6.449, "c": 9.04, "beta": 92.08}, "sites": [["Na", "4f", 0.2418, 0.0137, 0.2584], ["Mn", "2e", 0.2088, 0.25, 0.8492], ["Si", "2e", 0.7156, 0.25, 0.0704], ["C", "2e", 0.2754, 0.25, 0.5806], ["O", "2e", 0.05, 0.25, 0.6403], ["O", "2e", 0.3105, 0.25, 0.4451], ["O", "2e", 0.4012, 0.25, 0.0333], ["O", "2e", 0.4632, 0.25, 0.6831], ["O", "2e", 0.8656, 0.25, 0.914], ["O", "4f", 0.2074, 0.5469, 0.8282]]}}, "values": {"formation_energy_eV_per_atom": -2.183, "energy_above_hull_meV_per_atom": 32, "band_gap_eV": 2.23, "gap_is_direct": true, "least_direct_gap_eV": 2.23, "density_g_per_cm3": 2.91, "volume_Å3_per_atom": 12.05, "magnetic_order": "antiferromagnetic", "kind_of_order_is_decided_in_this_method": true, "net_moment_μB_per_formula_unit": 0.0, "dimensions_of_bonding": 3, "is_polar": false, "nearest_neighbours_Å": {"C–O": 1.23, "Si–O": 1.62, "Mn–O": 1.86, "Na–O": 2.25}, "neighbours": {"Na": "7 O at 2.25 to 2.96 Å and 1 Mn at 2.97 Å", "Mn": "6 O at 1.86 to 1.99 Å [MnO₆ octahedron, angles 66 to 107°]", "Si": "4 O (3 at 1.62 and 1 at 1.65 Å) [SiO₄ tetrahedron]", "C": "3 O (1 at 1.23, 1 at 1.30 and 1 at 1.31 Å)", "O1 and O4": "1 C at 1.30 to 1.31 Å, 1 Mn at 1.99 Å (C–O–Mn 92°) and 2 Na at 2.29 to 2.44 Å", "O2": "1 C at 1.23 Å and 2 Na at 2.25 Å", "O3": "1 Si at 1.65 Å, 1 Mn at 1.88 Å (Si–O–Mn 131°) and 2 Na at 2.66 Å", "O5": "1 Si at 1.62 Å, 1 Mn at 1.86 Å (Si–O–Mn 139°) and 2 Na at 2.33 Å", "O6": "1 Si at 1.62 Å, 1 Mn at 1.89 Å (Si–O–Mn 139°) and 2 Na at 2.41 and 2.96 Å"}, "shortest_distances_of_other_pairs_Å": {"Na–Na": 3.0, "Mn–Si": 3.21, "Na–C": 3.22, "Na–Si": 3.35}, "lowest_mixture_of_other_formulas": [{"formula": "Na2CO3", "space_group": "P2_1/c", "share_of_atoms": 0.5, "formation_energy_eV_per_atom": -1.951, "structure_is_by_analogy": true}, {"formula": "MnO2", "space_group": "P4_2/mnm", "share_of_atoms": 0.25, "formation_energy_eV_per_atom": -1.836, "structure_is_from": "the Materials Project"}, {"formula": "SiO2", "space_group": "P3_221", "share_of_atoms": 0.25, "formation_energy_eV_per_atom": -3.12, "structure_is_from": "the Materials Project"}], "energy_above_that_mixture_meV_per_atom": 32}, "notes_on_the_results": {"notes": ["Through its 7 O, Na shares faces with 1 Na and 1 Mn, edges with 1 Na, 1 Mn and 1 Si, and corners with 2 Na, 1 Mn, 2 Si and 3 C. Through its 6 O, Mn shares faces with 2 Na, edges with 2 Na and 1 C, and corners with 2 Na and 4 Si. Through its 4 O, Si shares edges with 2 Na, and corners with 4 Na and 4 Mn. Through its 3 O, C shares an edge with 1 Mn, and corners with 6 Na.", "The formation energy is relative to bcc Na, Mn's fitted energy, diamond Si, graphite and O₂'s fitted energy.", "No other structure of this formula was found to lie lower.", "Occupations of the d shells' natural orbitals, out of 1 for each spin, with U = 1.7 eV on Mn: Mn, majority 0.99 × 3, 0.51, 0.47 and minority 0.31, 0.30, 0.14, 0.12, 0.10."]}, "run_times": {"relaxation_and_ground_state": ["The learned potential PET-OMat, first guess at the structure, which DFT may not use (24 atoms): 12 s on 4 vCPUs (AMD EPYC).", "r²SCAN+U single point, 5 runs (24 atoms, spin-polarised): from 9 s (24 k-points, light settings) to 24 s (36 k-points) on 4 vCPUs (AMD EPYC), summing to 63 s.", "r²SCAN+U single point, 11 runs (spin-polarised): from 7 s (48 atoms, 12 k-points, light settings) to 59 s (48 atoms, 72 k-points) on 16 vCPUs, summing to 3.0 min.", "r²SCAN+U relaxation (24 atoms, 36 k-points, spin-polarised, 7 steps): 26 s on 16 vCPUs (Intel Xeon).", "r²SCAN+U single point (24 atoms, 24 k-points, light settings): 15 s on 4 vCPUs (AMD EPYC).", "r²SCAN+U single point with band energies, 2 runs (48 atoms, 72 k-points, spin-polarised): 66 s (bands at 69 k-points) and 1.8 min (bands at 81 k-points) on 16 vCPUs (Intel Xeon).", "Together these used 1.8 vCPU-hours."]}}